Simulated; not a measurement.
{"formula": "Ba2Mg3In5", "space_group": "P-4m2", "property": "optical response and colour of a metal", "method": {"name": "r²SCAN", "program": "dft", "known_error": "In our tests on 21 metals, its reflectance near 633 nm missed the measured one by 4 percentage points in the median, but by 19 to 28 in copper, TiN and AuAl₂, and in an earlier test by 38 in VN."}, "notes": ["The spectrum is that of independent particles, without local fields or spin–orbit coupling. The free electrons' damping isn't calculated, but taken as 0.1 eV. The transitions between bands are smeared by 0.1 eV, and their lifetimes, which would smooth peaks and dips, are left out.", "A reflectance is a flat surface's at normal incidence, and the colour is that of its mirror reflection in daylight. They and ε are means over polarisations. The film is free-standing and has that mean ε, and the sunlight is AM1.5G. The sphere is far smaller than the wavelength, and a value for a range is a mean over photon energy.", "The lowest plasmon is taken as the first energy at which ε₁ rises through zero with an ε₂ under 2, or under 5 if that zero is sharp. The strongest peak of energy loss can lie far higher. Over 8 eV ε₁ often grazes zero, so the plasmon can be many eV wide, and another zero could have counted. Its energy hasn't been tested against measurement."], "caution": "The crystal's structure or ground state is in some doubt; see the notes after the results.", "structure": {"cell": {"a": 4.889, "c": 12.615}, "sites": [["Ba", "2g", 0, 0.5, 0.2613], ["Mg", "1a", 0, 0, 0], ["Mg", "2g", 0, 0.5, 0.8656], ["In", "1b", 0.5, 0.5, 0], ["In", "1c", 0.5, 0.5, 0.5], ["In", "1d", 0, 0, 0.5], ["In", "2g", 0, 0.5, 0.638]], "relaxed_in": "r²SCAN", "starting_structure": "a calculated one from the Alexandria database"}, "values": {"unscreened_plasma_energy_of_free_electrons_eV": 4.14, "least_unscreened_plasma_energy_over_polarisations_eV": 2.79, "polarisation_of_plasmon_and_onset": "across c", "lowest_plasmon_eV": 10.2, "interband_onset_eV": null, "reflectance_percent": {"450 nm": 60, "550 nm": 60, "633 nm": 59, "650 nm": 60}, "permittivity_at_633_nm": {"ε1": -4.4, "ε2": 21}, "interband_ε2": {"0.5 eV": 46, "0.75 eV": 29, "1 eV": 25, "1.25 eV": 23, "1.5 eV": 28, "2 eV": 21, "3 eV": 13, "5 eV": 3.1}, "plasmonic_quality_−ε1/ε2_at_633_nm": 0.2, "colour_CIELAB": {"L*": 82, "a*": -2, "b*": -1, "C*": 2}, "sunlight_absorbed_by_an_opaque_piece_percent": 38, "daylight_through_a_10_nm_film_percent": 21, "width_of_hyperbolic_range_eV": 0.0, "absorption_of_a_small_sphere_in_water_um2_per_um3": {"400 to 700 nm": 15, "700 to 1350 nm": 5.4}, "mean_interband_ε2_from_800_to_2500_nm": 28}, "ground_state": {"method": "r²SCAN", "program": "dft", "energy_above_hull_meV_per_atom": 94, "magnetic_order": "none"}, "notes_on_the_results": {"notes": ["The free electrons' plasma energy is 4.14 eV (4.7 across c and 2.8 along c). The plasmon is given for light polarised across c, where the crystal conducts best. That polarisation's ε₁ first rises through zero at 1.26 eV, but with an ε₂ of 25 that is too damped to count as a plasmon. The lowest zero that is sharp, or has little loss, is the plasmon at 10.20 eV.", "For light polarised across c, the ε₂ of the transitions between bands is already over 1 at 0.3 eV, the lowest energy that is looked at, so no onset is given. A clear window, in which it stays under 1 just above the plasmon, is looked for only where the plasmon lies under 5 eV.", "At 633 nm, by axis, ε is −8.4 + 22i across c and 3.7 + 21i along c. Depending on the polarisation, it reflects 63% across c and 52% along c, a contrast of 12 points by the unrounded values.", "The absorption of a small sphere of it in water has no strong, clear peak between 0.5 and 5 eV, but rises to 157 μm² per μm³ by 5 eV. The sphere's plasmon needs ε₁ near −3.5 and a small ε₂.", "From 1.53 eV to 2.31 eV, ε₁ is negative for one polarisation and positive for another, and that is the widest of several such stretches. But to count as hyperbolic it has to be larger in size than ε₂ in both, and no such range is 0.05 eV wide. Within that stretch it comes nearest at 1.66 eV, where ε is −7.1 + 31i across c and 4.6 + 20i along c.", "The remaining notes are on the crystal's structure and ground state.", "The crystal lies 94 meV per atom above another structure of this formula, one built by analogy with a form of Sr₂Mg₃In₅, in space group P-4m2 too but with its atoms arranged differently."]}, "run_times": {"this_property": ["r²SCAN single point with independent-particle optics (10 atoms, 196 k-points, 98-point k-mesh for the optics, 151 bands, k·p interpolation between the k-points): 2.5 min on 4 vCPUs (Intel Xeon)."]}}